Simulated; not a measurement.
{"formula": "Cs2LiCeF6", "space_group": "Fm-3m", "property": "magnetic ordering temperature, exchange couplings and magnons", "method": {"name": "r²SCAN+U (U = 1 eV on Ce) fit to collinear orders' energies, with a classical Monte Carlo", "program": "The DFT code and UppASD 6.0.2", "known_error": "Our tests had too few crystals with such spins to give its error."}, "notes": ["These values belong to the calculated collinear order, which may well not be the real one, and another order would have others.", "The couplings are from the energies of collinear orders, with the relaxed crystal held. 10 runs were made, in cells of up to 40 atoms. The k-meshes have 16 to 36 points.", "The remaining notes are on the crystal's structure and ground state.", "In our tests on UO₂, CeO₂ and CeF₃, the gap in r²SCAN+U was about 1 to 3 eV too narrow (against the measured gaps in Chen and Kaltsoyannis, J. Phys. Chem. C 126, 11426, 2022; Lukens et al., Chemical Science, 2023; and Itoh et al., Journal of Luminescence, 2009).", "r²SCAN+U can choose the wrong magnetic order, or give one to a crystal that really has none."], "caution": "Some of these results are doubtful; see the notes after them.", "values": {"curie_temperature_K": null}, "structure": {"cell": {"a": 8.94}, "sites": [["Cs", "8c", 0.25, 0.25, 0.25], ["Li", "4a", 0, 0, 0], ["Ce", "4b", 0.5, 0.5, 0.5], ["F", "24e", 0.2422, 0, 0]], "relaxed_in": "r²SCAN+U (U = 1 eV on Ce)", "starting_structure": "a calculated one from the Materials Project"}, "ground_state": {"method": "r²SCAN+U", "program": "dft", "energy_above_hull_meV_per_atom": 50, "magnetic_order": "ferromagnetic", "kind_of_order_is_decided_in_this_method": false}, "notes_on_the_results": {"notes": ["Because of the f moments of Ce, none of the figures below is given as a value.", "They are fitted to E = −Σ J e·e over pairs of unit vectors, so a positive J favours parallel spins. There are 2 couplings, out to 8.9 Å, which take in those of longer bonds. The fit misses the energies by 0.00 meV per spin, where those energies span 0.00 meV per spin. The spins are Ce 1.0 μB, by the orders' net moments. Spin–orbit coupling is left out, and the functional describes the f moments of Ce badly, so what follows may be far from the truth.", "No coupling reaches 0.01 meV, so its spins are as good as free, and there are no values.", "The remaining notes are on the crystal's structure and ground state.", "The magnetic order is undecided, since the lowest states are too close to rank with confidence."]}, "run_times": {"this_property": ["r²SCAN+U single point, 6 runs (spin-polarised): from 23 s (20 atoms, 36 k-points) to 1.7 min (40 atoms, 16 k-points) on 4 vCPUs (Intel Xeon), summing to 5.5 min.", "r²SCAN+U single point, 4 runs (40 atoms, spin-polarised): from 32 s (16 k-points) to 86 s (18 k-points) on 16 vCPUs (Intel Xeon), summing to 3.7 min.", "Together these used 81 vCPU-minutes."]}}